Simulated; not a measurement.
{"formula": "Na3Np3HfS8", "space_group": "R-3m", "property": "magnetic ordering temperature, exchange couplings and magnons", "method": {"name": "r²SCAN fit to collinear orders' energies, with a classical Monte Carlo", "program": "The DFT code and UppASD 6.0.2", "known_error": "Our tests had too few crystals with such spins to give its error."}, "notes": ["These values belong to the calculated collinear order, which may well not be the real one, and another order would have others.", "The couplings are from the energies of collinear orders, with the relaxed crystal held. 14 runs were made, in cells of up to 30 atoms. The k-meshes have 24 to 64 points.", "The Curie–Weiss temperature is much rougher than an ordering temperature, and can have the wrong sign where couplings compete.", "With the same couplings, quantum spins S would have mean-field and Curie–Weiss temperatures (S + 1)/S times as large as these classical ones.", "The remaining notes are on the crystal's structure and ground state.", "A partly filled 5f shell has several states in r²SCAN, and a calculation can end in one that is up to 0.1 eV per atom above the lowest, with another gap and another ranking of the magnetic orders.", "The ground state's moments on neptunium are the spins alone, without the orbital moments that spin–orbit coupling brings. The real moments on neptunium, and their order, may be quite different, or they may vanish.", "r²SCAN puts the filled 5f levels of neptunium too high and the empty ones too low, so the real gap may be much wider than r²SCAN's.", "With spin–orbit coupling a gap in r²SCAN is usually too narrow, so it needn't be nearer the real one than the gap without.", "r²SCAN can choose the wrong magnetic order, or give one to a crystal that really has none."], "caution": "Some of these results are doubtful; see the notes after them.", "structure": {"cell": {"a": 8.051, "c": 19.862}, "sites": [["Na", "9d", 0.5, 0, 0.5], ["Np", "9e", 0.5, 0, 0], ["Hf", "3a", 0, 0, 0], ["S", "6c", 0, 0, 0.2556], ["S", "18h", 0.1533, 0.8467, 0.0727]], "relaxed_in": "r²SCAN", "starting_structure": "a calculated one from the Alexandria database"}, "values": {"curie_temperature_K": null}, "ground_state": {"method": "r²SCAN", "program": "dft", "energy_above_hull_meV_per_atom": 16, "magnetic_order": "ferromagnetic", "kind_of_order_is_decided_in_this_method": false}, "notes_on_the_results": {"notes": ["The fit is too poor for any of the figures below to be given as a value. Such a misfit comes from couplings of more than two spins, from orbitals that are filled differently in different orders, or from longer couplings than could be fitted.", "They are fitted to E = −Σ J e·e over pairs of unit vectors, so a positive J favours parallel spins. There are 7 couplings, out to 8.1 Å, which take in those of longer bonds. Of the couplings, 4 are too small to tell from none, and taken as none. The fit misses the energies by 16 meV per spin, where those energies span 78 meV per spin. The spins are Np 4.0 μB, by the orders' net moments. Spin–orbit coupling is left out, and the functional describes the f moments of Np badly, so what follows may be far from the truth.", "The chief couplings in meV, each with the first atom's number of such neighbours: Np–Np +26.3 (4 at 4.03 Å), −37.4 (4 at 8.05 Å), +20.9 (2 at 8.05 Å).", "All of one atom's couplings add up to: Np −2.63 meV.", "Cooled in UppASD, the model ends in a spiral or canted state, 93 meV per spin below this order. In that state the Np–Np pairs at 4.03 Å that are parallel in this order have a mean cosine of +0.02, and the Np–Np pairs at 8.05 Å that are parallel in this order have a mean cosine of −0.31.", "In a classical Monte Carlo (UppASD) the cooled state orders at 345 K, against 741 K in mean field. That state isn't the collinear order that was calculated. In one direction its order has next to no stiffness, since its layers or chains are hardly coupled or since couplings cancel, and a lone layer or chain of such spins never quite orders. So the Monte Carlo's figure is only an estimate: the temperature at which the order spreads across the finite sample that was simulated, or across one of its layers. Whether and where the real crystal orders would depend on its anisotropy and on quantum fluctuations, which are left out. The Curie–Weiss temperature is −10 K for these classical spins.", "The remaining notes are on the crystal's structure and ground state.", "The magnetic order is undecided, since the lowest states are too close to rank with confidence.", "The gap depends on the order: in r²SCAN and on the same k-points, another state, with opposed spins and no net moment, has a gap that is 0.09 eV wider."]}, "run_times": {"this_property": ["r²SCAN single point, 13 runs (spin-polarised): from 5.1 min (15 atoms, 4×4×4 k-mesh) to 45 min (30 atoms, 30 k-points) on 16 vCPUs, summing to 3.9 h.", "r²SCAN single point (15 atoms, 4×4×4 k-mesh, spin-polarised): 10 min on 4 vCPUs (Intel Xeon).", "UppASD, classical Heisenberg Monte Carlo temperature scan with the model's ground state (3 spins and 15 couplings per cell, supercells of some thousands of spins): 42 s on 16 vCPUs (Intel Xeon).", "Together these used 63 vCPU-hours."]}}